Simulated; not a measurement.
{"formula": "NaBaTaSe4", "space_group": "P2_1/m", "property": "orbital make-up of the electronic states", "method": {"name": "r²SCAN+rVV10, with Löwdin's projections of the states", "program": "our DFT code", "known_error": "In our tests on 61 crystals, our DFT code and VASP agreed within 0.05 eV on a centre and 1 point on a share nine times in ten, but another choice of orbitals often changes a share by 10 to 60% of itself, and typically moves a centre by 0.1 eV, or by 0.3 for an early metal's d and 0.7 for a metal's p."}, "notes": ["Our DFT code projects the states on free atoms' orbitals, made orthogonal by Löwdin's method, and our own script averages over energy, so counts and shares are approximate.", "A shell's centre is the mean energy of the middle 80% of its filled states, over all its element's atoms, and its marks are the means around their 10% and 90% points. Its count includes its share of the bonds, so a formally empty shell has one too.", "Energies are from the valence-band top, and states are counted down to −17 eV. A shell may have gaps between its marks, so its centre is a mean and needn't be a level. Weight in a distant band can pull a mark far out, and the centre too.", "The shares of the highest filled and the lowest empty state are means over any states that are degenerate with them. Those within 0.3 eV can differ, since a flatter band nearby can outweigh that state.", "The rest of the states lies in shells that aren't named, such as most elements' outer s, or in no orbital, as between the atoms. Most metals' empty p shells aren't projected on, so their neighbours' counts and shares take in part of that weight.", "The empty d shell of Ba is projected on for the shares, and not for the counts.", "The d shell of Ba is wide enough to take in part of the neighbours' states, so its weight in the filled states can be too high.", "These states are calculated without spin–orbit coupling, which would split Ba 5p, Se 4p and Ta 5d.", "The remaining notes are on the crystal's structure and ground state.", "The gap in r²SCAN+rVV10 is typically 20 to 30% too narrow, by our tests."], "values": {"filled_shells": {"Ba 5p": {"electrons_per_atom": 6.0, "centre_eV": -12.59, "lower_mark_eV": -13.1, "upper_mark_eV": -11.6}, "Ta 5d": {"electrons_per_atom": 3.7, "centre_eV": null, "lower_mark_eV": null, "upper_mark_eV": -1.5}, "Se 4p": {"electrons_per_atom": 4.8, "centre_eV": -1.81, "lower_mark_eV": -3.2, "upper_mark_eV": -0.5}}, "shares_within_0.3_eV_of_the_valence_band_top_percent": {"Se 4p": 94, "Ba 5d": 2, "Ta 5d": 2, "the rest": 2}, "shares_within_0.3_eV_of_the_conduction_band_bottom_percent": {"Ta 5d": 62, "Se 4p": 17, "Ba 5d": 12, "the rest": 8}, "shares_of_the_highest_filled_state_percent": {"Se 4p": 98, "the rest": 1}, "shares_of_the_lowest_empty_state_percent": {"Ta 5d": 68, "Ba 5d": 13, "Se 4p": 12, "the rest": 7}}, "structure": {"cell": {"a": 7.032, "b": 7.141, "c": 8.781, "beta": 107.7}, "sites": [["Na", "2e", 0.2322, 0.25, 0.0523], ["Ba", "2e", 0.2584, 0.25, 0.5651], ["Ta", "2e", 0.7776, 0.25, 0.1857], ["Se", "2e", 0.5866, 0.25, 0.3714], ["Se", "2e", 0.5855, 0.25, 0.9132], ["Se", "4f", -0.004, 0.0091, 0.7562]], "relaxed_in": "r²SCAN+rVV10", "starting_structure": "a calculated one from the Alexandria database"}, "ground_state": {"method": "r²SCAN+rVV10", "program": "our DFT code", "energy_above_hull_meV_per_atom": 14, "magnetic_order": "none"}, "notes_on_the_results": {"notes": ["Part of Ta 5d lies far down, among the s bands, which pull its lower mark down to −7.5 eV, and can pull its centre too, which comes out at −2.45 eV, so neither is given as a value.", "The highest energy at which Ba 5p holds most of the states is −12.43 eV, with no empty range between that and the next filled states."]}, "run_times": {"this_property": ["Our DFT code, r²SCAN+rVV10 single point with density of states, 2 runs (14 atoms, 48 k-points, 504-point k-mesh for the density of states): 62 s to 1.9 min each on 16 vCPUs (Intel Xeon).", "Of these, the runs added for the analysis of the shells (methods run: r²SCAN+rVV10) used 17 vCPU-minutes.", "Of these, the runs added for the analysis of the band edges (methods run: r²SCAN+rVV10) used 31 vCPU-minutes.", "A calculation may also rest on runs that weren't added for it."]}}